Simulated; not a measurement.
{"formula": "C5H3CuN5O2", "space_group": "C2/c", "property": "Bader charges", "method": {"name": "r²SCAN+rVV10, with Bader's analysis of the density", "program": "our DFT code", "known_error": "In our tests on over 100 crystals, our DFT code's and VASP's mean charges of an element differed by 0.01 e in the median, and by about 0.3 e at most, in perchlorates, where our DFT code's match a calculation with all the electrons."}, "notes": ["Sites are numbered by element in the order of the structure's list, and are given only where an element's atoms differ by 0.05 e or more.", "A Bader charge is not an oxidation state: in a salt it's usually smaller, and in an alloy it also counts how the atoms share the space.", "Our own script averages the atoms' charges, and gives any maximum of the density on a bond between two like atoms of a non-metal or metalloid to those atoms.", "The remaining notes are on the crystal's structure and ground state.", "r²SCAN makes azides too stable beside N₂. So an azide can seem stable though the real one would release energy by giving off N₂.", "Without a U, the gap in r²SCAN+rVV10 of a compound with moments on an open d shell can be several times too narrow.", "r²SCAN+rVV10 can choose the wrong magnetic order, or give one to a crystal that really has none."], "values": {"mean_charges_e": {"Cu": 1.17, "C": 0.82, "O": -1.23, "N": -0.66, "H": 0.16}, "charges_of_unlike_sites_e": {"C1": 0.55, "C2": 0.03, "C3": 1.82, "C4": 1.16, "C5": 0.54, "N1": -0.36, "N2": -1.32, "N3": -0.23, "N4": -1.32, "N5": -0.05}, "mean_basin_volumes_Å3": {"Cu": 9.3, "C": 8.3, "O": 16.9, "N": 13.6, "H": 5.6}}, "structure": {"cell": {"a": 9.862, "b": 11.284, "c": 12.748, "beta": 99.28}, "sites": [["Cu", "4e", 0, 0.1054, 0.25], ["Cu", "4e", 0, 0.8224, 0.25], ["C", "8f", 0.0441, 0.2877, 0.0858], ["C", "8f", 0.1237, 0.3661, 0.0384], ["C", "8f", 0.2113, 0.3156, 0.683], ["C", "8f", 0.2293, 0.2453, 0.2135], ["C", "8f", 0.2609, 0.3773, 0.0825], ["O", "8f", 0.0863, 0.2953, 0.6503], ["O", "8f", 0.2083, 0.1232, 0.3601], ["N", "8f", 0.0599, 0.0232, 0.6579], ["N", "8f", 0.0978, 0.2283, 0.1738], ["N", "8f", 0.1796, 0.0283, 0.6495], ["N", "8f", 0.1869, 0.1844, 0.8306], ["N", "8f", 0.2059, 0.4631, 0.3579], ["H", "8f", 0.0628, 0.2712, 0.4459], ["H", "8f", 0.0809, 0.4141, 0.9675], ["H", "8f", 0.1687, 0.0647, 0.9498]], "relaxed_in": "r²SCAN+rVV10", "starting_structure": "a measured one from the Crystallography Open Database"}, "ground_state": {"method": "r²SCAN+rVV10", "program": "our DFT code", "energy_above_hull_meV_per_atom": 315, "magnetic_order": "antiferromagnetic"}, "notes_on_the_results": {"notes": ["The basins leave out 3% of the cell, where the density is under 0.001 electrons per bohr³.", "The remaining notes are on the crystal's structure and ground state.", "Its volume ends 6% smaller than in the measured structure from which it began. The calculation leaves out thermal and zero-point expansion."]}, "run_times": {"this_property": ["Our DFT code, r²SCAN+rVV10 single point with Bader charges (128 atoms, 36 k-points, spin-polarised): 6.1 min on 16 vCPUs (AMD EPYC)."]}}